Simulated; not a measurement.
{"formula": "Cr3B7O13F", "space_group": "F-43c", "property": "Bader charges", "method": {"name": "r²SCAN+U (U = 1 eV on Cr), with Bader's analysis of the density", "program": "our DFT code", "known_error": "In our tests on over 100 crystals, our DFT code's and VASP's mean charges of an element differed by 0.01 e in the median, and by about 0.3 e at most, in perchlorates, where our DFT code's match a calculation with all the electrons."}, "notes": ["Sites are numbered by element in the order of the structure's list, and are given only where an element's atoms differ by 0.05 e or more.", "A Bader charge is not an oxidation state: in a salt it's usually smaller, and in an alloy it also counts how the atoms share the space.", "Our own script averages the atoms' charges, and gives any maximum of the density on a bond between two like atoms of a non-metal or metalloid to those atoms.", "The remaining notes are on the crystal's structure and ground state.", "In our tests on oxides, the gap in r²SCAN with a U missed measured ones by 0.5 eV on average, and was about as often too wide as too narrow.", "r²SCAN+U can choose the wrong magnetic order, or give one to a crystal that really has none."], "caution": "The crystal's structure or ground state is in some doubt; see the notes after the results.", "values": {"mean_charges_e": {"Cr": 1.54, "B": 2.44, "O": -1.6, "F": -0.9}, "charges_of_unlike_sites_e": {"O1": -1.55, "O2": -1.6}, "mean_basin_volumes_Å3": {"Cr": 12.7, "B": 1.1, "O": 11.8, "F": 20.9}}, "structure": {"cell": {"a": 12.074}, "sites": [["Cr", "24c", 0, 0.25, 0.25], ["B", "24d", 0.25, 0, 0], ["B", "32e", 0.0801, 0.0801, 0.0801], ["O", "8a", 0, 0, 0], ["O", "96h", 0.0188, 0.0969, 0.1799], ["F", "8b", 0.25, 0.25, 0.25]], "relaxed_in": "r²SCAN+U (U = 1 eV on Cr)", "starting_structure": "a calculated one from the Alexandria database"}, "ground_state": {"method": "r²SCAN+U", "program": "our DFT code", "energy_above_hull_meV_per_atom": 7, "magnetic_order": "antiferromagnetic", "kind_of_order_is_decided_in_this_method": false}, "notes_on_the_results": {"notes": ["The remaining notes are on the crystal's structure and ground state.", "The lowest calculated mixture of competing phases rests on the fitted energy of Cr, with which that metal's compounds are usually off by 0.1 eV for each of its atoms, and seldom by over 0.3. Alloys and other metal-rich compounds of Cr are left out in r²SCAN+U, and one of them might lower the mixture.", "The magnetic order is undecided, since the lowest states are too close to rank with confidence.", "The gap depends on the order: in r²SCAN+U and on the same k-points, another state, with a net moment of 4.0 μB per formula unit, has a gap that is 0.36 eV narrower."]}, "run_times": {"this_property": ["Our DFT code, r²SCAN+U single point with Bader charges (48 atoms, 108 k-points, spin-polarised): 1.8 min on 16 vCPUs (AMD EPYC)."]}}